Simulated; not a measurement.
{"formula": "MnInAlF6", "space_group": "P312", "property": "dielectric response", "method": {"name": "r²SCAN+U (U = 1.7 eV on Mn) finite displacements for the vibrations and the Born charges, by forces and Berry phases, and HSE06 perturbation theory for the electronic permittivity, at 0 K, in its magnetic order", "program": "dft", "known_error": "In our tests of this method on magnetic insulators in which HSE06 gave a value, most of them with a U, the electronic permittivity was typically 5% from the measured one (12 crystals, whose mean errors reached 10%), and the static one typically 7% (15, many measured at room temperature, whose mean errors reached 21%)."}, "notes": ["Perturbation theory here doesn't take r²SCAN with spin, so the electronic permittivity is HSE06's, on the same structure.", "The indices and the reflectance, at normal incidence, hold well below the gap and above the vibrations, and the polarisability is by Clausius and Mossotti's relation. A single permittivity is a mean over directions, and the single index and the reflectance follow from the mean electronic permittivity. The principal indices are listed lowest first, and the birefringence is their spread.", "Tensors have x along a and y in the plane of a and b, and a Born tensor is that of the atom at its site's listed position, with a row for each direction of the field.", "The listed frequencies are harmonic, at Γ and transverse, with each degenerate set given once. Stability away from Γ wasn't calculated.", "The static permittivity is for a cell that keeps its shape, so it leaves out any part from a piezoelectric strain.", "The remaining notes are on the crystal's structure and ground state.", "In our tests on five chlorides and bromides, the gap in r²SCAN with a U was up to 1.5 eV too narrow. We have tested no fluoride, whose gap may be several eV too narrow.", "r²SCAN+U can choose the wrong magnetic order, or give one to a crystal that really has none."], "caution": "The crystal's structure or ground state is in some doubt; see the notes after the results.", "structure": {"cell": {"a": 5.339, "c": 5.838}, "sites": [["Mn", "1a", 0, 0, 0], ["In", "1d", "1/3", "2/3", 0.5], ["Al", "1e", "2/3", "1/3", 0], ["F", "6l", 0.3758, 0.065, 0.8232]], "relaxed_in": "r²SCAN+U (U = 1.7 eV on Mn)", "starting_structure": "a calculated one from the Alexandria database"}, "values": {"static_permittivity": 12.8, "electronic_permittivity": 2.33, "ionic_permittivity": 10.5, "refractive_index": 1.53, "principal_refractive_indices": [1.524, 1.529, 1.529], "birefringence": 0.005, "reflectance_below_the_gap": 0.043, "electronic_polarisability_Å3_per_formula_unit": 10.6, "static_permittivity_tensor": [[9.03, 0, 0], [0, 9.03, 0], [0, 0, 20.3]], "electronic_permittivity_tensor": [[2.34, 0, 0], [0, 2.34, 0], [0, 0, 2.32]], "born_charges_e": [{"site": "Mn", "mean": 2.33, "tensor": [[2.48, 0, 0], [0, 2.48, 0], [0, 0, 2.03]]}, {"site": "In", "mean": 1.72, "tensor": [[1.46, 0, 0], [0, 1.46, 0], [0, 0, 2.24]]}, {"site": "Al", "mean": 2.98, "tensor": [[3.06, 0, 0], [0, 3.06, 0], [0, 0, 2.8]]}, {"site": "F", "mean": -1.17, "tensor": [[-1.15, -0.05, 0.2], [-0.04, -1.18, -0.45], [0.21, -0.4, -1.18]]}], "infrared_active_frequencies_cm-1": [52, 56, 97, 121, 183, 225, 260, 343, 356, 402, 410, 551, 564], "permittivity_that_each_adds": [5.41, 2.97, 0.04, 0.03, 0.23, 0.24, 0.58, 0.03, 0.0, 0.08, 0.3, 0.22, 0.32], "other_optical_frequencies_cm-1": [210, 430, 523], "highest_polar_longitudinal_frequency_cm-1": 637}, "ground_state": {"method": "r²SCAN+U", "program": "dft", "energy_above_hull_meV_per_atom": 50, "magnetic_order": "ferromagnetic", "kind_of_order_is_decided_in_this_method": false}, "notes_on_the_results": {"notes": ["Of the 10.5 that the ions add to the mean permittivity, 5.41 comes from the vibration at 52 cm⁻¹ (kinetic energy 57% In and 37% F) and 2.97 from that at 56 cm⁻¹ (63% In and 24% F). The polar vibrations' mean frequency, weighted by what each adds and taken over inverse squares, is 59 cm⁻¹.", "The lowest optical vibration's kinetic energy is 57% In and 37% F, and the highest one's 61% Al and 38% F.", "For comparison, the crystal was relaxed again and calculated wholly in PBEsol, with a U of 3.9 eV on Mn. Its volume there is 0.4% smaller. Its gap on the k-mesh is then 3.77 eV. That gives a mean electronic permittivity of 2.51 and a static one of 11.4, with the lowest vibration at 57 cm⁻¹. That relaxation, and any run in PBEsol with phonons or Berry phases, count in this record's times, but not in its values.", "The remaining notes are on the crystal's structure and ground state.", "The magnetic order is undecided, since the lowest states are too close to rank with confidence.", "The gap depends on the order: in r²SCAN+U and on the same k-points, another state, with opposed spins and no net moment, has a gap that is 0.12 eV wider."]}, "run_times": {"this_property": ["r²SCAN+U finite-difference Γ-point phonons with their ground state (9 atoms, 81 k-points, spin-polarised): 43 s on 16 vCPUs (AMD EPYC).", "r²SCAN+U single point with Berry-phase polarisation, 10 runs (9 atoms, 100 k-points, spin-polarised): 13 to 30 s each on 4 vCPUs (AMD EPYC), summing to 3.8 min.", "HSE06 single point (9 atoms, 3×3×3 k-mesh, spin-polarised): 13 s on 16 vCPUs (AMD EPYC).", "HSE06 DFPT permittivity and Born charges with their ground state (9 atoms, 3×3×3 k-mesh, further k-points of its own for the field's response, spin-polarised): 68 s on 16 vCPUs (AMD EPYC).", "PBEsol+U single point (9 atoms, 81 k-points, spin-polarised): 7 s on 4 vCPUs (AMD EPYC).", "PBEsol+U relaxation (9 atoms, 81 k-points, spin-polarised, 6 steps): 18 s on 4 vCPUs (AMD EPYC).", "PBEsol+U relaxation (9 atoms, 7×7×7 k-mesh, spin-polarised, 2 steps): 9 s on 16 vCPUs (AMD EPYC).", "PBEsol+U single point with band energies, 3 runs (9 atoms, 7×7×7 k-mesh, spin-polarised): from 18 s (bands at 22 k-points) to 26 s (bands at 69 k-points) on 4 vCPUs (AMD EPYC), summing to 63 s.", "PBEsol+U DFPT Γ-point phonons, permittivity and Born charges with their ground state (9 atoms, 81 k-points, further k-points of its own for the field's response, spin-polarised): 34 s on 16 vCPUs (AMD EPYC).", "Together these used 66 vCPU-minutes."]}}